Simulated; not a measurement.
{"formula": "Cu3Au8Ga2", "space_group": "P2/m", "property": "electric field gradients and quadrupole couplings", "method": {"name": "r²SCAN", "program": "dft", "known_error": "These runs use's own PAW data, which differ from the ground state's."}, "notes": ["The gradients are for atoms at rest. Vzz is the tensor's principal value of largest size. A coupling is the size of eQVzz/h, for the isotope's tabulated quadrupole moment Q (Stone, IAEA, INDC(NDS)-0833, 2021). A site's number counts its element's sites in the structure's order.", "Spin–orbit coupling is left out, which can move the gradients at and beside Au. In our tests it moved some heavy elements' by next to nothing, and Bi's in Bi₂Se₃ by over half."], "caution": "Some of these results are doubtful; see the notes after them.", "values": {"sites": {"Cu1": {"Vzz_1e21_V_per_m2": null}, "Cu2": {"Vzz_1e21_V_per_m2": -1.22, "asymmetry": 0.2, "isotope": "63Cu", "quadrupole_coupling_size_MHz": 6.47, "highest_NQR_line_MHz": 3.26}, "Au1": {"Vzz_1e21_V_per_m2": 11.6, "asymmetry": 0.06, "Vzz_axis": "at 66° to its shortest bond (to Ga)", "isotope": "197Au", "quadrupole_coupling_size_MHz": 154, "highest_NQR_line_MHz": 76.9}, "Au2": {"Vzz_1e21_V_per_m2": 11.4, "asymmetry": 0.06, "Vzz_axis": "at 67° to its shortest bond (to Ga)", "isotope": "197Au", "quadrupole_coupling_size_MHz": 151, "highest_NQR_line_MHz": 75.6}, "Au3": {"Vzz_1e21_V_per_m2": 7.99, "asymmetry": 0.02, "Vzz_axis": "at 49° to its shortest bond (to Ga)", "isotope": "197Au", "quadrupole_coupling_size_MHz": 106, "highest_NQR_line_MHz": 52.9}, "Au4": {"Vzz_1e21_V_per_m2": 11.4, "asymmetry": 0.8, "Vzz_axis": "at 54° to its shortest bond (to Cu)", "isotope": "197Au", "quadrupole_coupling_size_MHz": 151, "highest_NQR_line_MHz": 83.3}, "Ga": {"Vzz_1e21_V_per_m2": -2.52, "asymmetry": 0.63, "isotope": "69Ga", "quadrupole_coupling_size_MHz": 10.4, "highest_NQR_line_MHz": 5.55}}}, "structure": {"cell": {"a": 8.037, "b": 3.978, "c": 8.062, "beta": 119.35}, "sites": [["Cu", "1a", 0, 0, 0], ["Cu", "2n", 0.2366, 0.5, 0.2362], ["Au", "2m", 0.1246, 0, 0.3777], ["Au", "2m", 0.3785, 0, 0.1241], ["Au", "2n", 0.1331, 0.5, 0.8675], ["Au", "2n", 0.387, 0.5, 0.6124], ["Ga", "2m", 0.2557, 0, 0.7423]], "relaxed_in": "r²SCAN", "starting_structure": "a calculated one from the Alexandria database"}, "ground_state": {"method": "r²SCAN", "program": "dft", "energy_above_hull_meV_per_atom": 61, "magnetic_order": "none"}, "notes_on_the_results": {"notes": ["In 10²¹ V/m², Vzz comes out as +0.26 (asymmetry 0.10) at Cu1. That isn't given as a value, since it changes much with the k-points.", "At Au2, a coarser mesh of k-points changes the gradient by 5%.", "By Löwdin's projections in the DFT code, Au1's d orbitals hold 9.70 electrons, and dxy + dx²−y² − (dxz + dyz)/2 − dz² is −0.02, with z along the axis of Vzz; Au2's d orbitals hold 9.70 electrons, and dxy + dx²−y² − (dxz + dyz)/2 − dz² is −0.02, with z along the axis of Vzz; Au4's d orbitals hold 9.70 electrons, and dxy + dx²−y² − (dxz + dyz)/2 − dz² is −0.02, with z along the axis of Vzz. These counts move charge from anions to cations, so they compare only between sites with like neighbours, and to about 0.03 electron. A positive imbalance makes Vzz more positive, but uneven p orbitals, which aren't counted, often outweigh it.", "The gradient at Au1, Au2, Au3 and Au4 is less sure than the known error says. Those of linear gold(I) were 11 to 38% too small, and those of square-planar gold(III) up to 1.9 mm/s off, most of all where the measured one is near zero.", "At Cu2 and Ga, a coarser mesh of k-points may change the gradient by up to a quarter, or by 0.04 × 10²¹ V/m² where it is small.", "Where the asymmetry is near 1, Vzz's sign and axis say little.", "The remaining notes are on the crystal's structure and ground state.", "The crystal's structure is within 0.1 Å of space group Cmmm."]}, "run_times": {"this_property": ["r²SCAN single point with electric field gradients (13 atoms, 864 k-points): 31 s on 16 vCPUs (Intel Xeon).", "r²SCAN single point with electric field gradients on a coarser k-mesh as a check (13 atoms, 384 k-points): 92 s on 4 vCPUs (Intel Xeon).", "r²SCAN single point (13 atoms, 384 k-points): 48 s on 16 vCPUs (Intel Xeon).", "Together these used 27 vCPU-minutes."]}}